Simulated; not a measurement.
{"material": "amorphous SiO₂/largely crystalline HfO₂ with an oxide layer of 75% Sc and 25% Ge", "family": "dipole layers between amorphous silica and largely crystalline hafnia", "design": {"dopant": "Ge", "codopant": "Sc", "share": 75}, "added_cations_1e14_per_cm2": {"Ge": 1.81, "Sc": 5.44}, "method": "Learned potentials made this structure. NEP89 quenched the two films, and PET-MAD relaxed them, and then, with every mass set to 25 u, melted the middle of the stack at 5000 K, held it at 3200 K for 4.5 ps, cooled it to 1400 K in 9 ps and then to 100 K, and relaxed it. r²SCAN at 500 eV (PAW, Γ point, dipole correction) then relaxed it for up to 12 steps, towards 0.12 eV/Å. Atoms tagged 0 stayed where the potentials put them, and those tagged 2 moved as one body. The undoped stacks' and crystalline oxides' values were calculated beforehand in the DFT code, with the same PAW files. A threshold shift is the vacuum step of a blank, which is the same stack with a layer of HfO₂, less this stack's.", "check_against_measurements": "This method missed its check: for six elements, differences between mean shifts were 0.32 V off, where 0.25 was allowed and predicting no change gives 0.44. That supports a large change's direction, and not its size. The other quantities are unchecked. No measured shift was compared for Ge. Measured with Sc alone, in other stacks: −0.05 V for a whole film of its oxide, with fixed charge taken out (Adachi et al., ECS Transactions 11(4), 157, 2007).", "limits": "There is no silicon channel, gate metal or fixed charge, and the layer was put at the interface by hand. The potentials have no explicit long-range electrostatics. PET-MAD's energies favour large dipoles more than r²SCAN's do, so it probably exaggerates differences between layers. The slab's free faces can set its gap. The melt's height is fixed by an assumed volume for each oxide, which the added thickness mostly repeats.", "note": "This is one small glass. Its step scatters from glass to glass by 0.6 to 1.2 V, depending on the layer, so only the mean of many is a prediction. A state's shares are as the DFT code divides it among the atoms, and another division would give other shares.", "zero_of_the_shifts": "The blank only adds HfO₂ to HfO₂, which should shift nothing, yet its vacuum step lies 0.26 ± 0.05 V from that of the stack with no layer, for an unknown cause. So the zero of these shifts is unsure by about that much, and those from the blank were mostly more negative than the measured ones. This layer's mean shift is negative from the blank and positive from the stack with no layer, so the calculation doesn't show which way it moves a threshold.", "threshold_shift_of_all_cells_V": {"mean": -0.05, "standard_error": 0.074, "cells": 128, "mean_from_the_stack_with_no_layer": 0.215}, "r2SCAN": {"vacuum_step_hafnia_less_silica_eV": -2.242, "slab_gap_eV": 4.001, "highest_filled_state_shares": {"O": 0.95, "Si": 0.0, "Hf": 0.05, "Sc": 0.0, "Ge": 0.0}, "lowest_empty_state_shares": {"O": 0.39, "Si": 0.0, "Hf": 0.49, "Sc": 0.11, "Ge": 0.0}, "threshold_shift_V": 0.561, "largest_force_left_eV_per_angstrom": 0.073, "dopants": {"Ge": {"effective_coordination_number": 3.97, "oxygen_bond_angstrom": 1.75, "share_of_its_oxygens_on_Si": 0.5, "share_of_its_oxygens_on_Hf": 0.38}, "Sc": {"effective_coordination_number": 4.47, "oxygen_bond_angstrom": 2.054, "share_of_its_oxygens_on_Si": 0.24, "share_of_its_oxygens_on_Hf": 0.76}}, "Si_O_Si_bridges": 43, "oxygens_on_one_Si": 10, "O_O_bonds": 0}, "structure_from_the_learned_potentials": {"cell_angstrom": [10.5, 10.5, 29.0], "elements": "O O Si O O Si O Si Si O O O Si O O O O O O O O O O Si O O O O O Si Si O Si Si O O O O Si O O O O Si Si O Si Si Si O O Si Si O Si O O O Si O O O Si O Si O O Si O O O Si O O Hf O O O Hf O Hf O O O O O O Hf O O Hf O O O O O Hf O Hf O Hf O Hf O Hf Hf O Hf Hf Hf O Hf O O Hf O O Hf O Hf O Hf O O O O O O O O Hf Hf O Hf O O O O Hf O Hf O O O O Sc O O O O O Sc O Sc O O Ge Sc O O Sc Ge O Sc O", "tags": "101110010000011110111100011001100101111000100010100000101101001000011010121221211211122112111121122211222212222121212122112212211112111222211212111111111111111111111", "positions_angstrom": [[8.146, 5.992, 13.258], [4.267, 9.809, 8.965], [2.956, 0.857, 12.181], [0.369, 1.1, 15.74], [8.864, 3.757, 11.424], [1.011, 0.326, 6.918], [6.202, 9.382, 7.045], [8.425, 0.572, 12.1], [4.406, 6.244, 7.386], [1.91, 1.123, 5.816], [3.037, 5.492, 7.777], [6.726, 3.792, 5.357], [10.164, 8.204, 6.805], [1.027, 6.35, 10.274], [9.783, 1.487, 12.239], [1.743, 0.802, 13.29], [2.061, 3.964, 15.858], [7.624, 4.59, 7.775], [2.308, 8.288, 9.705], [5.59, 5.918, 12.657], [3.164, 2.264, 11.459], [2.568, 10.45, 10.905], [8.337, 10.475, 8.035], [10.288, 6.881, 9.346], [7.386, 8.302, 9.084], [2.0, 3.839, 9.521], [8.564, 9.82, 11.074], [5.408, 3.419, 7.639], [9.9, 5.67, 8.341], [1.919, 7.488, 11.042], [6.836, 6.895, 13.069], [10.489, 1.35, 7.623], [3.357, 1.663, 6.343], [2.392, 3.61, 11.055], [8.288, 2.269, 6.703], [0.993, 3.58, 11.841], [3.485, 4.676, 11.549], [5.02, 4.378, 16.568], [8.009, 8.338, 10.614], [9.252, 4.658, 5.853], [2.946, 2.609, 7.624], [0.332, 9.541, 6.192], [6.985, 7.904, 11.786], [2.288, 4.052, 7.952], [7.985, 3.82, 6.385], [8.599, 2.178, 9.339], [4.352, 10.21, 14.437], [4.647, 9.438, 7.424], [2.731, 9.795, 9.451], [0.233, 6.815, 6.17], [1.908, 10.267, 8.142], [6.268, 4.406, 8.628], [8.918, 1.454, 7.942], [4.84, 5.424, 6.021], [10.047, 3.105, 12.332], [10.433, 8.205, 8.419], [1.134, 8.111, 12.284], [6.57, 3.771, 10.072], [7.622, 9.087, 7.698], [9.187, 7.242, 10.483], [4.16, 0.255, 6.571], [5.475, 5.844, 8.595], [7.812, 2.854, 10.582], [4.175, 7.852, 7.177], [10.364, 5.351, 6.808], [8.543, 8.26, 6.646], [1.026, 4.237, 6.951], [4.008, 5.86, 12.479], [3.368, 7.16, 11.752], [4.233, 2.712, 5.427], [7.303, 1.622, 11.518], [5.255, 3.833, 6.042], [8.313, 2.571, 18.181], [6.544, 0.697, 23.583], [6.847, 2.156, 19.553], [6.547, 4.196, 23.593], [1.293, 0.695, 23.583], [1.028, 9.061, 15.096], [2.588, 9.437, 23.214], [8.172, 10.27, 16.481], [6.629, 6.277, 19.329], [9.314, 2.444, 21.824], [5.456, 0.692, 19.987], [7.838, 7.814, 19.229], [5.686, 2.312, 17.958], [8.986, 7.696, 23.635], [6.592, 5.943, 21.631], [4.198, 3.889, 18.42], [5.622, 4.161, 19.88], [6.589, 9.446, 21.626], [1.68, 6.003, 19.572], [0.089, 0.736, 19.781], [5.296, 7.73, 19.982], [0.086, 9.412, 17.835], [6.593, 2.453, 21.629], [0.324, 7.668, 20.06], [0.403, 3.1, 15.647], [1.341, 5.941, 21.631], [2.591, 2.44, 23.217], [6.545, 7.698, 23.584], [6.639, 9.364, 19.532], [10.038, 3.652, 13.872], [7.84, 9.443, 23.209], [4.061, 9.439, 21.824], [10.427, 0.694, 22.109], [7.841, 2.442, 23.213], [5.448, 9.464, 17.913], [7.841, 5.943, 23.216], [2.59, 5.938, 23.218], [10.426, 7.693, 22.11], [3.734, 7.69, 23.641], [1.434, 9.389, 19.489], [3.739, 4.189, 23.643], [7.975, 0.384, 19.289], [5.175, 7.691, 22.113], [2.816, 9.538, 17.92], [4.063, 5.941, 21.83], [9.527, 0.685, 17.948], [1.293, 7.69, 23.586], [10.43, 4.194, 22.114], [9.329, 4.277, 16.211], [0.434, 7.667, 16.554], [8.985, 0.691, 23.634], [9.312, 9.445, 21.818], [2.619, 4.099, 19.815], [3.733, 0.685, 23.636], [1.343, 2.45, 21.63], [7.714, 4.981, 18.272], [0.049, 4.191, 19.991], [5.868, 6.939, 17.504], [3.969, 7.841, 17.985], [5.18, 4.193, 22.117], [3.446, 5.761, 18.195], [1.594, 2.345, 19.509], [3.771, 8.757, 14.214], [4.066, 2.443, 21.83], [1.339, 9.441, 21.627], [8.989, 4.192, 23.637], [5.175, 0.691, 22.111], [2.644, 7.307, 16.446], [9.594, 4.371, 18.24], [1.296, 4.193, 23.592], [0.261, 2.586, 17.814], [9.313, 5.943, 21.827], [2.733, 7.729, 19.606], [4.028, 0.576, 18.301], [4.32, 0.504, 13.002], [0.654, 6.498, 14.898], [3.291, 0.476, 15.502], [0.441, 5.962, 17.915], [5.802, 10.272, 15.177], [3.336, 5.426, 15.893], [6.593, 7.629, 14.51], [6.868, 3.514, 16.708], [8.964, 7.268, 16.149], [3.316, 5.861, 13.951], [1.625, 0.175, 14.938], [7.114, 8.127, 16.282], [2.639, 0.631, 19.847], [3.033, 2.319, 18.022], [2.142, 7.673, 13.928], [7.375, 0.572, 15.103], [7.308, 2.276, 15.298], [9.37, 5.725, 14.673], [8.048, 0.036, 13.585]]}, "structure_after_r2SCAN": {"cell_angstrom": [10.5, 10.5, 29.0], "elements": "O O Si O O Si O Si Si O O O Si O O O O O O O O O O Si O O O O O Si Si O Si Si O O O O Si O O O O Si Si O Si Si Si O O Si Si O Si O O O Si O O O Si O Si O O Si O O O Si O O Hf O O O Hf O Hf O O O O O O Hf O O Hf O O O O O Hf O Hf O Hf O Hf O Hf Hf O Hf Hf Hf O Hf O O Hf O O Hf O Hf O Hf O O O O O O O O Hf Hf O Hf O O O O Hf O Hf O O O O Sc O O O O O Sc O Sc O O Ge Sc O O Sc Ge O Sc O", "tags": "101110010000011110111100011001100101111000100010100000101101001000011010121221211211122112111121122211222212222121212122112212211112111222211212111111111111111111111", "positions_angstrom": [[8.046, 5.945, 13.132], [4.267, 9.809, 8.965], [2.843, 0.796, 12.166], [0.196, 0.947, 15.664], [8.791, 3.73, 11.407], [1.011, 0.326, 6.918], [6.202, 9.382, 7.045], [8.388, 0.526, 12.039], [4.406, 6.244, 7.386], [1.91, 1.123, 5.816], [3.037, 5.492, 7.777], [6.726, 3.792, 5.357], [10.164, 8.204, 6.805], [1.028, 6.34, 10.255], [9.744, 1.444, 12.163], [1.629, 0.723, 13.272], [1.828, 3.815, 15.815], [7.624, 4.59, 7.775], [2.361, 8.246, 9.657], [5.515, 5.847, 12.566], [3.051, 2.227, 11.499], [2.489, 10.416, 10.872], [8.337, 10.475, 8.035], [10.288, 6.881, 9.346], [7.386, 8.302, 9.084], [1.927, 3.794, 9.498], [8.567, 9.778, 11.034], [5.408, 3.419, 7.639], [9.9, 5.67, 8.341], [1.909, 7.493, 10.995], [6.741, 6.846, 12.963], [10.489, 1.35, 7.623], [3.357, 1.663, 6.343], [2.315, 3.571, 11.026], [8.288, 2.269, 6.703], [0.919, 3.592, 11.821], [3.437, 4.633, 11.448], [4.756, 4.199, 16.462], [7.998, 8.306, 10.596], [9.252, 4.658, 5.853], [2.946, 2.609, 7.624], [0.332, 9.541, 6.192], [6.916, 7.886, 11.719], [2.288, 4.052, 7.952], [7.985, 3.82, 6.385], [8.599, 2.178, 9.339], [4.198, 10.102, 14.407], [4.647, 9.438, 7.424], [2.729, 9.77, 9.428], [0.233, 6.815, 6.17], [1.908, 10.267, 8.142], [6.268, 4.406, 8.628], [8.918, 1.454, 7.942], [4.84, 5.424, 6.021], [9.982, 3.06, 12.27], [10.433, 8.205, 8.419], [1.097, 8.146, 12.204], [6.526, 3.744, 10.065], [7.622, 9.087, 7.698], [9.174, 7.211, 10.478], [4.16, 0.255, 6.571], [5.475, 5.844, 8.595], [7.758, 2.818, 10.559], [4.175, 7.852, 7.177], [10.364, 5.351, 6.808], [8.543, 8.26, 6.646], [1.026, 4.237, 6.951], [3.935, 5.79, 12.418], [3.309, 7.123, 11.756], [4.233, 2.712, 5.427], [7.253, 1.57, 11.477], [5.255, 3.833, 6.042], [7.995, 2.422, 18.097], [6.19, 0.503, 23.441], [6.499, 1.967, 19.415], [6.193, 4.002, 23.451], [0.939, 0.501, 23.442], [0.861, 8.935, 15.015], [2.234, 9.243, 23.072], [7.967, 10.109, 16.369], [6.276, 6.105, 19.145], [8.96, 2.251, 21.682], [5.108, 0.5, 19.846], [7.482, 7.638, 19.06], [5.367, 2.119, 17.81], [8.631, 7.503, 23.494], [6.238, 5.749, 21.489], [3.866, 3.684, 18.276], [5.295, 3.953, 19.734], [6.235, 9.253, 21.484], [1.372, 5.815, 19.442], [-0.251, 0.556, 19.68], [4.952, 7.55, 19.83], [-0.218, 9.252, 17.719], [6.239, 2.259, 21.487], [-0.012, 7.474, 19.92], [0.185, 2.937, 15.594], [0.987, 5.747, 21.489], [2.237, 2.247, 23.075], [6.191, 7.504, 23.442], [6.297, 9.194, 19.401], [9.914, 3.555, 13.819], [7.486, 9.249, 23.068], [3.707, 9.245, 21.682], [10.073, 0.501, 21.968], [7.487, 2.249, 23.072], [5.139, 9.289, 17.766], [7.487, 5.75, 23.074], [2.235, 5.744, 23.077], [10.072, 7.5, 21.968], [3.38, 7.497, 23.499], [1.106, 9.199, 19.357], [3.385, 3.995, 23.501], [7.63, 0.197, 19.132], [4.821, 7.497, 21.971], [2.481, 9.347, 17.769], [3.709, 5.747, 21.688], [9.217, 0.524, 17.858], [0.938, 7.496, 23.444], [10.076, 4.0, 21.972], [9.094, 4.123, 16.111], [0.191, 7.526, 16.427], [8.631, 0.497, 23.493], [8.958, 9.251, 21.676], [2.316, 3.902, 19.693], [3.379, 0.492, 23.495], [0.989, 2.257, 21.488], [7.405, 4.827, 18.125], [-0.263, 4.035, 19.864], [5.556, 6.763, 17.33], [3.666, 7.673, 17.849], [4.826, 3.999, 21.976], [3.17, 5.582, 18.089], [1.273, 2.161, 19.384], [3.608, 8.655, 14.206], [3.712, 2.249, 21.688], [0.985, 9.248, 21.485], [8.635, 3.998, 23.495], [4.821, 0.497, 21.969], [2.405, 7.127, 16.304], [9.288, 4.235, 18.116], [0.942, 4.0, 23.45], [-0.064, 2.426, 17.722], [8.959, 5.75, 21.685], [2.4, 7.551, 19.456], [3.693, 0.388, 18.109], [4.194, 0.417, 12.992], [0.457, 6.39, 14.763], [3.144, 0.351, 15.499], [0.178, 5.794, 17.777], [5.662, 10.152, 15.098], [3.12, 5.264, 15.791], [6.438, 7.557, 14.397], [6.588, 3.352, 16.604], [8.747, 7.107, 16.036], [3.203, 5.735, 13.867], [1.478, 0.041, 14.893], [6.905, 7.987, 16.19], [2.307, 0.44, 19.7], [2.691, 2.125, 17.887], [1.998, 7.55, 13.861], [7.224, 0.442, 14.984], [7.149, 2.14, 15.204], [9.205, 5.564, 14.564], [7.992, -0.043, 13.507]]}, "run_times": ["melt and quench of 2 cells with the learned potential PET-MAD, 64 runs (165 atoms): 1,991 to 5,880 s each on 4 vCPUs (AMD EPYC, Intel Xeon).", "r²SCAN relaxation, 128 runs (165 atoms): 129 to 1,307 s each on 16 vCPUs (AMD EPYC, Intel Xeon).", "HSE06 single point, 4 runs (165 atoms): 437 to 1,139 s each on 16 vCPUs (AMD EPYC, Intel Xeon)."]}